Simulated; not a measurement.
{"formula": "Sr2UMoO6", "space_group": "P2_1/c", "property": "orbital make-up of the electronic states", "method": {"name": "r²SCAN+U (U = 1 eV on uranium and 2.7 eV on Mo), with Löwdin's projections of the states", "program": "dft", "known_error": "We haven't tested it with a U on an f shell, and without a U another choice of orbitals often changes a share by 10 to 60% of itself, and typically moves a centre by 0.1 eV, or by 0.3 for an early metal's d and 0.7 for a metal's p."}, "notes": ["The DFT code projects the states on free atoms' orbitals, made orthogonal by Löwdin's method, and our own script averages over energy, so counts and shares are approximate.", "A shell's centre is the mean energy of the middle 80% of its filled states, over all its element's atoms, and its marks are the means around their 10% and 90% points. Its count includes its share of the bonds, so a formally empty shell has one too.", "What a shell has below the lowest energy that is counted, as in the 2s bands of N, O and F, is left out, so its count can be short.", "Energies are from the valence-band top, and states are counted down to −12 eV. A shell may have gaps between its marks, so its centre is a mean and needn't be a level. Weight in a distant band can pull a mark far out, and the centre too.", "The U lowers the filled states of the shell that it acts on and raises the empty ones, so these figures depend on its size.", "In reality the 5f states of U are much changed by spin–orbit coupling and by correlation, which are left out, so their figures are only a rough guide.", "The shares of the highest filled and the lowest empty state are means over any states that are degenerate with them. Those within 0.3 eV can differ, since a flatter band nearby can outweigh that state.", "The rest of the states lies in shells that aren't named, such as most elements' outer s, or in no orbital, as between the atoms. Most metals' empty p shells aren't projected on, so their neighbours' counts and shares take in part of that weight.", "The empty d shell of Sr is projected on for the shares, and not for the counts.", "The d shells of Sr and U are wide enough to take in part of the neighbours' states, so their weight in the filled states can be too high.", "The remaining notes are on the crystal's structure and ground state.", "The ground state's moments on uranium are the spins alone, without the orbital moments that spin–orbit coupling brings. The real moments on uranium, and their order, may be quite different, or they may vanish.", "The gap in r²SCAN+U may be too narrow, but a U on Mo or W can also open a gap in a crystal that is really a metal.", "r²SCAN+U can choose the wrong magnetic order, or give one to a crystal that really has none."], "caution": "The crystal's structure or ground state is in some doubt; see the notes after the results.", "values": {"filled_shells": {"U 6d": {"electrons_per_atom": 1.7, "centre_eV": -4.55, "lower_mark_eV": -5.5, "upper_mark_eV": -2.9}, "U 5f": {"electrons_per_atom": 2.6, "centre_eV": -2.05, "lower_mark_eV": -4.2, "upper_mark_eV": -0.4}, "Mo 4d": {"electrons_per_atom": 4.1, "centre_eV": -2.92, "lower_mark_eV": -5.5, "upper_mark_eV": -0.3}, "O 2p": {"electrons_per_atom": 4.9, "centre_eV": -3.58, "lower_mark_eV": -5.2, "upper_mark_eV": -2.2}}, "shares_within_0.3_eV_of_the_valence_band_top_percent": {"Mo 4d": 54, "O 2p": 37, "U 5f": 5, "Sr 4d": 2, "U 6d": 1, "the rest": 2}, "shares_within_0.3_eV_of_the_conduction_band_bottom_percent": {"U 5f": 81, "Mo 4d": 7, "O 2p": 7, "Sr 4d": 2, "the rest": 3}, "shares_of_the_highest_filled_state_percent": {"Mo 4d": 53, "O 2p": 44, "Sr 4d": 1, "U 6d": 1, "the rest": 1}, "shares_of_the_lowest_empty_state_percent": {"U 5f": 77, "Mo 4d": 12, "O 2p": 5, "Sr 4d": 2, "the rest": 4}, "other_spins_edge_below_the_valence_band_top_eV": 1.97, "other_spins_edge_above_the_conduction_band_bottom_eV": 0.14, "top_and_bottom_have_opposite_spins": false}, "structure": {"cell": {"a": 5.855, "b": 5.929, "c": 10.139, "beta": 125.04}, "sites": [["Sr", "4e", 0.2605, 0.039, 0.7512], ["U", "2a", 0, 0, 0], ["Mo", "2d", 0.5, 0, 0.5], ["O", "4e", 0.1665, 0.026, 0.2514], ["O", "4e", 0.257, 0.7093, 0.0464], ["O", "4e", 0.3356, 0.2103, 0.0429]], "relaxed_in": "r²SCAN+U (U = 1 eV on uranium and 2.7 eV on Mo)", "starting_structure": "a calculated one from the Alexandria database"}, "ground_state": {"method": "r²SCAN+U", "program": "dft", "energy_above_hull_meV_per_atom": 0, "magnetic_order": "ferromagnetic"}, "notes_on_the_results": {"notes": ["The remaining notes are on the crystal's structure and ground state.", "The lowest calculated mixture of competing phases rests on the fitted energy of Mo, with which that metal's compounds are usually off by 0.1 eV for each of its atoms, and seldom by over 0.3. Alloys and other metal-rich compounds of Mo are left out in r²SCAN+U, and one of them might lower the mixture.", "The electrons with a U may settle in several states, and this is the lowest that a search found in this cell."]}, "run_times": {"this_property": ["r²SCAN+U single point with density of states, 2 runs (20 atoms, 75 k-points, 700-point k-mesh for the density of states, spin-polarised): 84 to 86 s each on 16 vCPUs (AMD EPYC).", "Of these, the runs added for the analysis of the shells (methods run: r²SCAN+U) used 23 vCPU-minutes.", "Of these, the runs added for the analysis of the band edges (methods run: r²SCAN+U) used 22 vCPU-minutes.", "A calculation may also rest on runs that weren't added for it."]}}